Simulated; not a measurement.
{"series": "Ca on Nb's site in different crystals", "what_changes": "the host, in order of its band gap", "about": "These values are gathered from the members' own records, and the series may have further members that aren't given here. A pair of members is compared in the methods that have both. The methods disagree on it if two put it in opposite orders, each by more than any stated margin, and it's otherwise too close to tell if one is within that margin. Signs are counted likewise. A percentage is null where the mean size is within the margin. Agreement between methods doesn't show that they're right.", "quantities": [{"quantity": "formation energy from the elements at 0 K, with the Fermi level in mid-gap, in eV", "methods_and_checks": ["The guest comes from its element at 0 K, and any atom that it replaces returns to its own, so no compound limits their chemical potentials. The Fermi level is in the middle of HSE06's gap, and each method has its own lowest charge there. The elements have r²SCAN's structures and magnetic orders in each method, but for weak moments and moves worth under 0.05 eV, and any change that r²SCAN found in a larger supercell is added in each. Unless it's noted otherwise, the r²SCAN and rev-vdW-DF2 values are VASP's, shifted by our DFT code's difference from it on single points in r²SCAN. The HSE06 value comes from the same code and supercells as its levels, with no dispersion forces. The rev-vdW-DF2 value comes from single points in VASP on r²SCAN's structures and spins, at each charge within 0.5 eV of the lowest in r²SCAN. HSE06's and rev-vdW-DF2's formation energies haven't been checked against measurements."], "members": [{"member": "Nb2O5 (C2/c)", "r²SCAN": 4.35, "rev-vdW-DF2": 3.84}, {"member": "LiNbO3 (R3c)", "note": "HSE06's value rests on elemental Nb, and a hybrid is poorly suited to a metal with partly filled d bands. The shift of VASP's values is 0.41 eV upwards.", "r²SCAN": 4.35, "HSE06": 4.43, "rev-vdW-DF2": 3.91}], "agreement": {"margin": 0.1, "all methods": {"on_each_member's_sign": {"agree": 2, "disagree": 0}, "on_each_pair's_order": {"agree": 0, "disagree": 0, "too_close_to_tell": 1}}, "rev-vdW-DF2 against r²SCAN": {"on_each_member's_sign": {"agree": 2, "disagree": 0}, "on_each_pair's_order": {"agree": 0, "disagree": 0, "too_close_to_tell": 1}, "mean_difference": -0.475, "mean_absolute_difference_as_percent_of_the_mean_size": 10.9, "mean_absolute_difference_in_changes_between_members_as_percent_of_their_mean_size": null}}}]}